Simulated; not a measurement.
{"series": "HfO2 with n Pb on cation sites and n anion vacancies, in a cell of 32 formula units, stress-free", "what_changes": "the number n", "about": "These values are gathered from the members' own records, and the series may have further members that aren't given here. A pair of members is compared in the methods that have both. The methods disagree on it if two put it in opposite orders, each by more than any stated margin, and it's otherwise too close to tell if one is within that margin. Signs are counted likewise. A percentage is null where the mean size is within the margin. Agreement between methods doesn't show that they're right.", "quantities": [{"quantity": "the monoclinic (P2₁/c) phase's energy over the polar phase's, in meV per formula unit", "methods_and_checks": ["DFT, from structures that the learned potential PET-MAD proposed. Each semilocal functional has its own relaxations, and any other method is a single point on those of r²SCAN+rVV10. The nearest checks against measurements follow, for r²SCAN+rVV10. The tetragonal phase's energy over the monoclinic's at 0 K, against the heats of that change in hot HfO2 and ZrO2: 28% too high on 2 values (mark 30%); the change is 98% off. This missed our marks. Whether the dopants with which one lab found a high remanent polarisation (Y, La, Sr, Ba, Nd, Sm and Er) favour polar over monoclinic HfO2, at 6.25%, more than those with a low one (Al, Ga, In, Mg, Co and Ni): 42 of 42 pairs go the right way. This met our marks. The order within either group wasn't tested. Which way HfO2's phases move with more Y, Sr, Ba, Mg or Ce, against experiment: 5 of 6 go the right way. This met our marks. The wrong one is Mg's."], "members": [{"member": "n = 0 (Hf32O64)", "r²SCAN+rVV10": -44.2, "r²SCAN": -61.7, "PBEsol": -60.8, "LDA": -49.6, "HSE06": -69.3, "RPA@r²SCAN": -45.1}, {"member": "n = 1 (Hf31PbO63)", "r²SCAN+rVV10": -29.4, "r²SCAN": -45.3, "PBEsol": -45.2, "LDA": -34.7, "HSE06": -52.1}, {"member": "n = 2 (Hf30Pb2O62)", "r²SCAN": -24.4, "PBEsol": -24.5, "LDA": -13.9, "HSE06": -33.7}, {"member": "n = 3 (Hf29Pb3O61)", "r²SCAN": -16.6, "PBEsol": -19.1, "LDA": -11.7, "HSE06": -21.0}]}, {"quantity": "the tetragonal (P4₂/nmc) phase's energy over the polar phase's, in meV per formula unit", "methods_and_checks": ["DFT, from structures that the learned potential PET-MAD proposed. Each semilocal functional has its own relaxations, and any other method is a single point on those of r²SCAN+rVV10. The nearest checks against measurements follow, for r²SCAN+rVV10. The tetragonal phase's energy over the monoclinic's at 0 K, against the heats of that change in hot HfO2 and ZrO2: 28% too high on 2 values (mark 30%); the change is 98% off. This missed our marks. Whether the dopants with which one lab found a high remanent polarisation (Y, La, Sr, Ba, Nd, Sm and Er) favour polar over monoclinic HfO2, at 6.25%, more than those with a low one (Al, Ga, In, Mg, Co and Ni): 42 of 42 pairs go the right way. This met our marks. The order within either group wasn't tested. Which way HfO2's phases move with more Y, Sr, Ba, Mg or Ce, against experiment: 5 of 6 go the right way. This met our marks. The wrong one is Mg's."], "members": [{"member": "n = 0 (Hf32O64)", "r²SCAN+rVV10": 81.3, "r²SCAN": 82.7, "PBEsol": 75.3, "LDA": 68.3, "HSE06": 77.2, "RPA@r²SCAN": 74.4}, {"member": "n = 1 (Hf31PbO63)", "note": "Its own record lists a doubt. The cell that is listed as tetragonal is so only on average. It has distorted with the cell's own period, and only 37% of the Hf and Zr that could have eight bonds keep them. An undistorted tetragonal phase would lie higher. In LDA, the tetragonal phase distorted past our own limits for counting it as that phase.", "r²SCAN+rVV10": 60.3, "r²SCAN": 60.2, "PBEsol": 52.7, "HSE06": 54.2}, {"member": "n = 2 (Hf30Pb2O62)", "note": "Its own record lists a doubt. The cell that is listed as tetragonal is so only on average. It has distorted with the cell's own period, and only 31% of the Hf and Zr that could have eight bonds keep them. An undistorted tetragonal phase would lie higher.", "r²SCAN": 19.8, "PBEsol": 14.4, "LDA": 12.9, "HSE06": 12.1}, {"member": "n = 3 (Hf29Pb3O61)", "note": "Its own record lists a doubt. The cell that is listed as tetragonal is so only on average. It has distorted with the cell's own period, and only 33% of the Hf and Zr that could have eight bonds keep them. An undistorted tetragonal phase would lie higher.", "r²SCAN": -8.1, "PBEsol": -15.5, "LDA": -23.0, "HSE06": -15.7}]}, {"quantity": "the polar phase's gap, in eV", "methods_and_checks": ["DFT, from structures that the learned potential PET-MAD proposed. Each semilocal functional has its own relaxations, and any other method is a single point on those of r²SCAN+rVV10. The gap counts a defect's level. The nearest checks against measurements follow. The HSE06 gap, against a film of Hf0.5Zr0.5O2: 6% too high on 1 value (mark 10%). This met our marks."], "members": [{"member": "n = 0 (Hf32O64)", "r²SCAN+rVV10": 4.98, "r²SCAN": 4.98, "PBEsol": 4.38, "LDA": 4.37, "HSE06": 6.14, "G₀W₀@r²SCAN": 6.47}, {"member": "n = 1 (Hf31PbO63)", "r²SCAN+rVV10": 3.54, "r²SCAN": 3.58, "PBEsol": 3.08, "LDA": 3.06, "HSE06": 4.3}, {"member": "n = 2 (Hf30Pb2O62)", "r²SCAN+rVV10": 3.3, "r²SCAN": 3.33, "PBEsol": 2.85, "LDA": 2.83, "HSE06": 4.05}, {"member": "n = 3 (Hf29Pb3O61)", "r²SCAN+rVV10": 3.31, "r²SCAN": 3.37, "PBEsol": 2.85, "LDA": 2.81, "HSE06": 4.07}], "agreement": {"margin": 0.03, "all methods": {"on_each_member's_sign": {"agree": 4, "disagree": 0}, "on_each_pair's_order": {"agree": 5, "disagree": 0, "too_close_to_tell": 1}}, "r²SCAN against r²SCAN+rVV10": {"on_each_member's_sign": {"agree": 4, "disagree": 0}, "on_each_pair's_order": {"agree": 5, "disagree": 0, "too_close_to_tell": 1}, "mean_difference": 0.0325, "mean_absolute_difference_as_percent_of_the_mean_size": 0.9, "mean_absolute_difference_in_changes_between_members_as_percent_of_their_mean_size": 3.6}, "PBEsol against r²SCAN+rVV10": {"on_each_member's_sign": {"agree": 4, "disagree": 0}, "on_each_pair's_order": {"agree": 5, "disagree": 0, "too_close_to_tell": 1}, "mean_difference": -0.493, "mean_absolute_difference_as_percent_of_the_mean_size": 13.0, "mean_absolute_difference_in_changes_between_members_as_percent_of_their_mean_size": 8.5}, "LDA against r²SCAN+rVV10": {"on_each_member's_sign": {"agree": 4, "disagree": 0}, "on_each_pair's_order": {"agree": 5, "disagree": 0, "too_close_to_tell": 1}, "mean_difference": -0.515, "mean_absolute_difference_as_percent_of_the_mean_size": 13.6}, "HSE06 against r²SCAN+rVV10": {"on_each_member's_sign": {"agree": 4, "disagree": 0}, "on_each_pair's_order": {"agree": 5, "disagree": 0, "too_close_to_tell": 1}, "mean_difference": 0.857, "mean_absolute_difference_as_percent_of_the_mean_size": 22.7, "mean_absolute_difference_in_changes_between_members_as_percent_of_their_mean_size": 23.3}}}, {"quantity": "the barrier to uniform reversal by the tetragonal structure, in meV per formula unit", "methods_and_checks": ["DFT, from structures that the learned potential PET-MAD proposed. Each semilocal functional has its own relaxations, and any other method is a single point on those of r²SCAN+rVV10. A barrier is its top over the starting state, so it leaves out the larger climb from any lower structure on the way. Barriers have no measured values. The nearest checks against measurements follow, for r²SCAN+rVV10. The steepest slope of a uniform reversal's energy against its polarisation, on the route where it's least, against the coercive fields along c of (111) HfO2 films with Ce, Y or Zr: 7.7 times as large on 5 values (mark 50%). This missed our marks. Films switch by nuclei and moving walls."], "members": [{"member": "n = 0 (Hf32O64)", "r²SCAN+rVV10": 85.6, "r²SCAN": 84.6, "PBEsol": 79.8, "LDA": 78.9, "HSE06": 80.2, "RPA@r²SCAN": 83.9}, {"member": "n = 1 (Hf31PbO63)", "r²SCAN+rVV10": 85.2, "r²SCAN": 83.3, "PBEsol": 78.4, "LDA": 77.5, "HSE06": 78.1}, {"member": "n = 2 (Hf30Pb2O62)", "r²SCAN+rVV10": 97.1, "r²SCAN": 88.8, "PBEsol": 87.5, "LDA": 91.4, "HSE06": 86.5}, {"member": "n = 3 (Hf29Pb3O61)", "note": "No value, as the reversed state relaxed to a structure nearer to the tetragonal phase."}], "agreement": {"margin": 2.0, "all methods": {"on_each_member's_sign": {"agree": 3, "disagree": 0}, "on_each_pair's_order": {"agree": 2, "disagree": 0, "too_close_to_tell": 1}}, "r²SCAN against r²SCAN+rVV10": {"on_each_member's_sign": {"agree": 3, "disagree": 0}, "on_each_pair's_order": {"agree": 2, "disagree": 0, "too_close_to_tell": 1}, "mean_difference": -3.73, "mean_absolute_difference_as_percent_of_the_mean_size": 4.2, "mean_absolute_difference_in_changes_between_members_as_percent_of_their_mean_size": 61.3}, "PBEsol against r²SCAN+rVV10": {"on_each_member's_sign": {"agree": 3, "disagree": 0}, "on_each_pair's_order": {"agree": 2, "disagree": 0, "too_close_to_tell": 1}, "mean_difference": -7.4, "mean_absolute_difference_in_changes_between_members_as_percent_of_their_mean_size": 31.9}, "LDA against r²SCAN+rVV10": {"on_each_member's_sign": {"agree": 3, "disagree": 0}, "on_each_pair's_order": {"agree": 2, "disagree": 0, "too_close_to_tell": 1}, "mean_difference": -6.7, "mean_absolute_difference_as_percent_of_the_mean_size": 7.5, "mean_absolute_difference_in_changes_between_members_as_percent_of_their_mean_size": 16.8}, "HSE06 against r²SCAN+rVV10": {"on_each_member's_sign": {"agree": 3, "disagree": 0}, "on_each_pair's_order": {"agree": 2, "disagree": 0, "too_close_to_tell": 1}, "mean_difference": -7.7, "mean_absolute_difference_as_percent_of_the_mean_size": 8.6, "mean_absolute_difference_in_changes_between_members_as_percent_of_their_mean_size": 43.7}}}, {"quantity": "the barrier to uniform reversal across the cation planes, in meV per formula unit", "methods_and_checks": ["DFT, from structures that the learned potential PET-MAD proposed. Each semilocal functional has its own relaxations, and any other method is a single point on those of r²SCAN+rVV10. A barrier is its top over the starting state, so it leaves out the larger climb from any lower structure on the way. Barriers have no measured values. The nearest checks against measurements follow, for r²SCAN+rVV10. The steepest slope of a uniform reversal's energy against its polarisation, on the route where it's least, against the coercive fields along c of (111) HfO2 films with Ce, Y or Zr: 7.7 times as large on 5 values (mark 50%). This missed our marks. Films switch by nuclei and moving walls."], "members": [{"member": "n = 0 (Hf32O64)", "r²SCAN+rVV10": 167.7, "r²SCAN": 182.0, "PBEsol": 170.5, "LDA": 166.2, "HSE06": 200.1, "RPA@r²SCAN": 180.2}, {"member": "n = 1 (Hf31PbO63)", "r²SCAN+rVV10": 158.3, "r²SCAN": 170.1, "PBEsol": 156.7, "LDA": 156.6, "HSE06": 188.8}, {"member": "n = 2 (Hf30Pb2O62)", "r²SCAN+rVV10": 144.0, "r²SCAN": 155.8, "PBEsol": 142.7, "LDA": 138.3, "HSE06": 170.2}, {"member": "n = 3 (Hf29Pb3O61)", "r²SCAN+rVV10": 128.4, "r²SCAN": 140.1, "PBEsol": 127.2, "LDA": 122.8, "HSE06": 152.9}], "agreement": {"margin": 2.0, "all methods": {"on_each_member's_sign": {"agree": 4, "disagree": 0}, "on_each_pair's_order": {"agree": 6, "disagree": 0}}, "r²SCAN against r²SCAN+rVV10": {"on_each_member's_sign": {"agree": 4, "disagree": 0}, "on_each_pair's_order": {"agree": 6, "disagree": 0}, "mean_difference": 12.4, "mean_absolute_difference_in_changes_between_members_as_percent_of_their_mean_size": 5.9}, "PBEsol against r²SCAN+rVV10": {"on_each_member's_sign": {"agree": 4, "disagree": 0}, "on_each_pair's_order": {"agree": 6, "disagree": 0}, "mean_difference": -0.325, "mean_absolute_difference_as_percent_of_the_mean_size": 1.2, "mean_absolute_difference_in_changes_between_members_as_percent_of_their_mean_size": 10.1}, "LDA against r²SCAN+rVV10": {"on_each_member's_sign": {"agree": 4, "disagree": 0}, "on_each_pair's_order": {"agree": 6, "disagree": 0}, "mean_difference": -3.63, "mean_absolute_difference_as_percent_of_the_mean_size": 2.4, "mean_absolute_difference_in_changes_between_members_as_percent_of_their_mean_size": 12.5}, "HSE06 against r²SCAN+rVV10": {"on_each_member's_sign": {"agree": 4, "disagree": 0}, "on_each_pair's_order": {"agree": 6, "disagree": 0}, "mean_difference": 28.4, "mean_absolute_difference_as_percent_of_the_mean_size": 19.0, "mean_absolute_difference_in_changes_between_members_as_percent_of_their_mean_size": 21.2}}}, {"quantity": "the barrier on the lowest free path found, in meV per formula unit", "methods_and_checks": ["DFT, from structures that the learned potential PET-MAD proposed. Each semilocal functional has its own relaxations, and any other method is a single point on those of r²SCAN+rVV10. A barrier is its top over the starting state, so it leaves out the larger climb from any lower structure on the way. On a free path the rows of atoms needn't reverse in step, so its barrier depends on the cell's size. The main method is r²SCAN+rVV10. The other methods have only the saddle that is highest in the main one. Barriers have no measured values. The nearest checks against measurements follow, for r²SCAN+rVV10. The steepest slope of a uniform reversal's energy against its polarisation, on the route where it's least, against the coercive fields along c of (111) HfO2 films with Ce, Y or Zr: 7.7 times as large on 5 values (mark 50%). This missed our marks. Films switch by nuclei and moving walls."], "members": [{"member": "n = 0 (Hf32O64)", "r²SCAN+rVV10": 60.9, "r²SCAN": 65.4, "PBEsol": 60.0, "LDA": 59.7}, {"member": "n = 1 (Hf31PbO63)", "r²SCAN+rVV10": 57.5, "r²SCAN": 61.8, "PBEsol": 56.0, "LDA": 55.4}, {"member": "n = 2 (Hf30Pb2O62)", "r²SCAN+rVV10": 30.4, "r²SCAN": 35.9, "PBEsol": 30.7, "LDA": 29.7, "HSE06": 41.3}, {"member": "n = 3 (Hf29Pb3O61)", "note": "Not every route had a reversed state to search towards.", "r²SCAN+rVV10": 51.4, "r²SCAN": 56.3, "PBEsol": 50.4, "LDA": 48.2, "HSE06": 62.2}]}, {"quantity": "the polarisation that reverses by the tetragonal structure, in μC/cm²", "methods_and_checks": ["DFT, from structures that the learned potential PET-MAD proposed. Each semilocal functional has its own relaxations, and any other method is a single point on those of r²SCAN+rVV10. The nearest checks against measurements follow, for r²SCAN+rVV10. The polarisation by the tetragonal route, against spontaneous ones inferred from Y-doped HfO2 films: 12% off on 3 values (mark 20%). This met our marks. That polarisation, against √3 times the remanent one of (111) HfO2 films with Ce, Y or Zr: 2.1 times as large on 5 values (mark 20%); the changes are 46% off; 2 of 2 go the right way. This missed our marks. A remanent value counts only the part of a film that is polar and switches."], "members": [{"member": "n = 0 (Hf32O64)", "r²SCAN+rVV10": 53.9, "r²SCAN": 52.2, "PBEsol": 54.4, "LDA": 56.9}, {"member": "n = 1 (Hf31PbO63)", "r²SCAN+rVV10": 49.2, "r²SCAN": 47.2, "PBEsol": 49.6, "LDA": 52.0}, {"member": "n = 2 (Hf30Pb2O62)", "r²SCAN+rVV10": 43.0, "r²SCAN": 40.5, "PBEsol": 43.3, "LDA": 45.8}, {"member": "n = 3 (Hf29Pb3O61)", "note": "No value, as the reversed state relaxed to a structure nearer to the tetragonal phase."}], "agreement": {"margin": 0.3, "all methods": {"on_each_member's_sign": {"agree": 3, "disagree": 0}, "on_each_pair's_order": {"agree": 3, "disagree": 0}}, "r²SCAN against r²SCAN+rVV10": {"on_each_member's_sign": {"agree": 3, "disagree": 0}, "on_each_pair's_order": {"agree": 3, "disagree": 0}, "mean_difference": -2.07, "mean_absolute_difference_as_percent_of_the_mean_size": 4.2, "mean_absolute_difference_in_changes_between_members_as_percent_of_their_mean_size": 7.3}, "PBEsol against r²SCAN+rVV10": {"on_each_member's_sign": {"agree": 3, "disagree": 0}, "on_each_pair's_order": {"agree": 3, "disagree": 0}, "mean_difference": 0.4, "mean_absolute_difference_as_percent_of_the_mean_size": 0.8, "mean_absolute_difference_in_changes_between_members_as_percent_of_their_mean_size": 1.8}, "LDA against r²SCAN+rVV10": {"on_each_member's_sign": {"agree": 3, "disagree": 0}, "on_each_pair's_order": {"agree": 3, "disagree": 0}, "mean_difference": 2.87, "mean_absolute_difference_as_percent_of_the_mean_size": 5.9, "mean_absolute_difference_in_changes_between_members_as_percent_of_their_mean_size": 1.8}}}, {"quantity": "the polarisation that reverses across the cation planes, in μC/cm²", "methods_and_checks": ["DFT, from structures that the learned potential PET-MAD proposed. Each semilocal functional has its own relaxations, and any other method is a single point on those of r²SCAN+rVV10. The nearest checks against measurements follow, for r²SCAN+rVV10. The polarisation by the tetragonal route, against spontaneous ones inferred from Y-doped HfO2 films: 12% off on 3 values (mark 20%). This met our marks. That polarisation, against √3 times the remanent one of (111) HfO2 films with Ce, Y or Zr: 2.1 times as large on 5 values (mark 20%); the changes are 46% off; 2 of 2 go the right way. This missed our marks. A remanent value counts only the part of a film that is polar and switches."], "members": [{"member": "n = 0 (Hf32O64)", "r²SCAN+rVV10": 68.2, "r²SCAN": 69.3, "PBEsol": 67.7, "LDA": 67.4}, {"member": "n = 1 (Hf31PbO63)", "r²SCAN+rVV10": 66.3, "r²SCAN": 67.7, "PBEsol": 66.1, "LDA": 65.7}, {"member": "n = 2 (Hf30Pb2O62)", "r²SCAN+rVV10": 64.5, "r²SCAN": 66.0, "PBEsol": 64.3, "LDA": 63.9}, {"member": "n = 3 (Hf29Pb3O61)", "r²SCAN+rVV10": 62.8, "r²SCAN": 64.9, "PBEsol": 62.9, "LDA": 61.9}], "agreement": {"margin": 0.3, "all methods": {"on_each_member's_sign": {"agree": 4, "disagree": 0}, "on_each_pair's_order": {"agree": 6, "disagree": 0}}, "r²SCAN against r²SCAN+rVV10": {"on_each_member's_sign": {"agree": 4, "disagree": 0}, "on_each_pair's_order": {"agree": 6, "disagree": 0}, "mean_difference": 1.53, "mean_absolute_difference_as_percent_of_the_mean_size": 2.3, "mean_absolute_difference_in_changes_between_members_as_percent_of_their_mean_size": 17.2}, "PBEsol against r²SCAN+rVV10": {"on_each_member's_sign": {"agree": 4, "disagree": 0}, "on_each_pair's_order": {"agree": 6, "disagree": 0}, "mean_difference": -0.2, "mean_absolute_difference_as_percent_of_the_mean_size": 0.4, "mean_absolute_difference_in_changes_between_members_as_percent_of_their_mean_size": 10.0}, "LDA against r²SCAN+rVV10": {"on_each_member's_sign": {"agree": 4, "disagree": 0}, "on_each_pair's_order": {"agree": 6, "disagree": 0}, "mean_difference": -0.725, "mean_absolute_difference_as_percent_of_the_mean_size": 1.1, "mean_absolute_difference_in_changes_between_members_as_percent_of_their_mean_size": 6.1}}}]}